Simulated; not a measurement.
{"formula": "Hf3Ge2", "space_group": "P4/mbm", "property": "relaxed structure and ground state", "method": {"name": "r²SCAN-L", "program": "VASP 6.6.1", "in_general": "The crystal is relaxed with density functional theory in VASP, a plane-wave PAW code, using r²SCAN-L, a meta-GGA functional that takes the density's Laplacian in place of the orbitals' kinetic energy, with spin. DFT starts from a learned potential's guess (PET-MAD or PET-OMat) where that lies near the starting structure, and from the starting structure too where the guess goes far. A few collinear magnetic orders are tried wherever a moment survives, and the relaxation keeps the starting symmetry unless such an order lowers it. All this is at 0 K, for perfectly ordered crystals, without zero-point energy, spin–orbit coupling, a Hubbard U or long-range dispersion forces. VASP gives the energies, forces and stresses, and our own optimiser moves the atoms and the cell, with the stress corrected for the finite cutoff. With moments it converges badly in VASP at these settings. In our tests on 16 small magnets a tenth of its runs failed, and only four crystals had a result after four or more hours on 16 CPUs. Four elements that it doesn't take here converged in it to energies that seem too low by over 0.1 eV per atom, and a compound could do the same.", "caveats": ["In our tests this functional took one or more elements, which it isn't run on, to energies that seem too low by over 0.1 eV per atom. A compound could do the same."]}, "structure": {"cell": {"a": 7.129, "c": 3.703}, "sites": [["Hf", "2a", 0, 0, 0], ["Hf", "4h", 0.1696, 0.6696, 0.5], ["Ge", "4g", 0.3691, 0.8691, 0]], "relaxed_in": "r²SCAN-L", "starting_structure": "a calculated one from the Materials Project", "before_relaxation": {"space_group": "P4/mbm", "cell": {"a": 7.1, "c": 3.701}, "sites": [["Hf", "2a", 0, 0, 0], ["Hf", "4h", 0.17, 0.67, 0.5], ["Ge", "4g", 0.3695, 0.8695, 0]]}}, "values": {"volume_Å3_per_atom": 18.82, "density_g_per_cm3": 12.01, "formation_energy_eV_per_atom": -0.659, "band_gap_eV": 0.0, "magnetic_order": "none"}, "notes_on_the_results": {"notes": ["Relaxed Hf₃Ge₂: space group P4/mbm, 10 atoms in the primitive cell, 18.82 Å³ per atom, 12.01 g/cm³", "Neighbours: Hf1 has 4 Ge at 2.79 Å and 10 Hf (8 at 3.23 and 2 at 3.70 Å). Hf2 has 6 Ge (2 at 2.73 and 4 at 2.85 Å) and 5 Hf (4 at 3.23 and 1 at 3.42 Å). Ge has 1 Ge at 2.64 Å and 8 Hf (2 at 2.73, 2 at 2.79 and 4 at 2.85 Å).", "Formation energy: −0.659 eV per atom, from hcp Hf (space group P6_3/mmc) and Ge (space group Fd-3m).", "Magnetism: no moments. No lower state came from starting with parallel spins. The first, coarse run had moments, which died in the relaxation.", "Band gap (r²SCAN-L): none, so it is a metal. The density of states at the Fermi level, averaged over about 0.1 eV, is 0.64 per eV per atom."]}, "run_times": {"this_calculation": ["VASP, r²SCAN-L single point, 3 runs (10 atoms, light settings): from 3.4 min (160 k-points) to 45 min (160 k-points, spin-polarised) on 4 vCPUs (AMD EPYC), summing to 58 min.", "VASP, r²SCAN-L single point (10 atoms, 224 k-points): 3.4 min on 16 vCPUs (AMD EPYC).", "The learned potential PET-OMat, finite-difference Hessian to precondition DFT's relaxation, 3 runs (10 atoms): 10 to 11 s each on 4 vCPUs, summing to 32 s.", "VASP, r²SCAN-L relaxation, with its SCF unconverged (10 atoms, 108 k-points, spin-polarised): 86 min on 16 vCPUs (AMD EPYC).", "VASP, check of an input that wasn't run, unfinished: 2 s on 16 vCPUs (AMD EPYC).", "VASP, r²SCAN-L relaxation, 3 runs (10 atoms): from 8.3 min (224 k-points, 4 steps) to 1.9 h (108 k-points, spin-polarised, 7 steps) on 16 vCPUs (AMD EPYC), summing to 3.4 h.", "VASP, r²SCAN-L single point with band energies (10 atoms, 224 k-points, bands at 74 k-points): 4.6 min on 16 vCPUs (AMD EPYC).", "Together these used 83 vCPU-hours."]}}